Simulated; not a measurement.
{"formula": "Sc2Cu4As5", "space_group": "I4/mmm", "property": "electric field gradients and quadrupole couplings", "method": {"name": "r²SCAN", "program": "dft", "known_error": "In our tests on 74 crystals, 83 quadrupole couplings of various elements lay typically 10% from the measured ones, and within 25% four times in five, though small ones can be far off."}, "notes": ["The gradients are for atoms at rest. Vzz is the tensor's principal value of largest size. A coupling is the size of eQVzz/h, for the isotope's tabulated quadrupole moment Q (Stone, IAEA, INDC(NDS)-0833, 2021). A site's number counts its element's sites in the structure's order."], "caution": "Some of these results are doubtful; see the notes after them.", "values": {"sites": {"Sc": {"Vzz_1e21_V_per_m2": 0.62, "asymmetry": 0.0, "isotope": "45Sc", "quadrupole_coupling_size_MHz": 3.27, "highest_NQR_line_MHz": 0.701}, "Cu": {"Vzz_1e21_V_per_m2": -2.57, "asymmetry": 0.29, "Vzz_axis": "at right angles to c", "isotope": "63Cu", "quadrupole_coupling_size_MHz": 13.7, "highest_NQR_line_MHz": 6.93}, "As1": {"Vzz_1e21_V_per_m2": -3.67, "asymmetry": 0.0, "isotope": "75As", "quadrupole_coupling_size_MHz": 27.6, "highest_NQR_line_MHz": 13.8}, "As2": {"Vzz_1e21_V_per_m2": -24.8, "asymmetry": 0.0, "isotope": "75As", "quadrupole_coupling_size_MHz": 187, "highest_NQR_line_MHz": 93.3}, "As3": {"Vzz_1e21_V_per_m2": 2.85, "asymmetry": 0.0, "isotope": "75As", "quadrupole_coupling_size_MHz": 21.4, "highest_NQR_line_MHz": 10.7}}}, "structure": {"cell": {"a": 3.77, "c": 25.445}, "sites": [["Sc", "4e", 0, 0, 0.1643], ["Cu", "8g", 0, 0.5, 0.0628], ["As", "2a", 0, 0, 0], ["As", "4d", 0, 0.5, 0.25], ["As", "4e", 0, 0, 0.3746]], "relaxed_in": "r²SCAN", "starting_structure": "a calculated one, made by putting other elements into a structure from the Materials Project or the Crystallography Open Database and relaxing it with the learned potential PET-OMat"}, "ground_state": {"method": "r²SCAN", "program": "dft", "energy_above_hull_meV_per_atom": 31, "magnetic_order": "none"}, "notes_on_the_results": {"notes": ["By Löwdin's projections, Cu's d orbitals hold 9.75 electrons, and dxy + dx²−y² − (dxz + dyz)/2 − dz² is −0.04, with z along the axis of Vzz. These counts move charge from anions to cations, so they compare only between sites with like neighbours, and to about 0.03 electron. A positive imbalance makes Vzz more positive, but uneven p orbitals, which aren't counted, often outweigh it.", "At Sc, As1, As2 and As3, a coarser mesh of k-points may change the gradient by up to a quarter, or by 0.04 × 10²¹ V/m² where it is small."]}, "run_times": {"this_property": ["r²SCAN single point with electric field gradients (11 atoms, 1,152 k-points): 14 s on 16 vCPUs (AMD EPYC).", "r²SCAN single point with electric field gradients (11 atoms, 484 k-points): 26 s on 4 vCPUs (AMD EPYC).", "r²SCAN single point (11 atoms, 484 k-points): 36 s on 4 vCPUs (AMD EPYC).", "Together these used 7.9 vCPU-minutes."]}}